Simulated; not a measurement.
{"material": "SnS on PbFI", "family": "stacked monolayers of unlike semiconductors", "design": {"first": "PbFI", "second": "SnS"}, "what": "The band offsets of one monolayer on another. The barrier for an electron is the second sheet's conduction edge less the first's, and for a hole the first's valence edge less the second's. Where a sheet's two faces are of different elements, the one named last faces the other sheet. A polar sheet's free structure may be given either way up. No sheet's stability was tested. Structures are Cartesian, in Å.", "method": "The programs are VASP 6.6.1 (our patched build r9) and our DFT code, both without spin polarisation. Each free sheet is relaxed in r²SCAN+rVV10 in VASP, within its structure type, after a rough relaxation in PBEsol. Its band edges against the vacuum are from HSE06 in VASP, plus a shift by spin–orbit coupling. Its r²SCAN edges, which are given for comparison, are also VASP's, without the coupling. For PbFI, the spin–orbit shift is the difference between HSE06's bands with and without the coupling, in our DFT code. That sheet's bands are then interpolated onto a finer k-mesh, with the help of r²SCAN's bands with the coupling, also from our DFT code. For SnS, the spin–orbit shift is from r²SCAN in VASP. A slightly strained common cell gives the spacing, the binding and the dipole that joining makes, which is added to the offsets. The stack is relaxed in r²SCAN+rVV10 in VASP, with no dipole correction, and then in our DFT code, with a dipole correction, to forces of 0.03 eV/Å. Its binding and dipole are from single points in r²SCAN+rVV10 in our DFT code, with a dipole correction and without spin–orbit coupling. The common cell stands for a twisted or incommensurate stack, on which the spacing and binding depend. The sheets' mixing of states and screening of each other are left out, as are excitons, and an alloy is one ordered cell. The check against measurements used only VASP, with spin–orbit shifts from r²SCAN, so the steps in our DFT code are untested against measurement.", "check_against_measurements": {"summary": "No barrier for electrons was scored against a measurement in this family. Five between dichalcogenides of Mo, W or Pt were missed by 0.07 eV on average (Baranowski 2017, Li 2021, Catanzaro 2023, Zhao 2024, Zhang 2025). The one that was found for another sheet, from MoS₂ into BN, is converted from two measurements for holes that disagree (Xing 2020, Huberich 2026), and the calculation is 1.3 eV under their mean. The barrier for holes failed its check, mostly through doubtful measurements that it missed by up to 2.8 eV, as from WSe₂ into SnS₂ (Zribi 2019). It was 0.4 to 0.5 eV too small into BN from three dichalcogenides (Ulstrup 2019, Sushko 2020, Magorrian 2022), and 0.4 too large from MoSe₂ into PbI₂ (Xiao 2020). From WS₂ into GaS it is 0.97 eV, against 0.58 for stoichiometric GaS and 0.92 for a sulphur-poor film (Lu 2021). The least change below is a guess from those misses. No binding energy was checked.", "properties": {"barrier for electrons": {"bar": "unchecked", "least_change_taken_as_resolved": "0.6 eV"}}, "failed": {"barrier for holes": "an error in a change of 1.12 eV, against a bar of 0.35 and 1.07 for predicting no change, mostly through three doubtful measurements among nine"}}, "first": {"name": "PbFI", "formula": "PbIF", "structure_type": "square, like PbFCl", "edges_against_the_facing_vacuum_eV": {"r2SCAN": {"valence": -6.856, "conduction": -4.096}, "HSE06": {"valence": -7.173, "conduction": -3.957}, "HSE06_with_spin_orbit_shift": {"valence": -6.851, "conduction": -4.159}}, "edges_in_this_cell's_zone": ["0.31 Å⁻¹ from Γ", "Γ"], "gap_eV": 2.692, "least_direct_gap_eV": 3.078, "vacuum_rise_from_far_to_facing_side_eV": 0.0, "before_relaxing": {"symbols": ["I", "Pb", "F", "F", "Pb", "I"], "cell": [[3.944, 0.0, 0.0], [0.0, 3.944, 0.0], [0.0, 0.0, 20.2392]], "positions": [[0.0, 1.972, 7.0], [1.972, 0.0, 8.89], [0.0, 0.0, 10.1196], [1.972, 1.972, 10.1196], [0.0, 1.972, 11.3492], [1.972, 0.0, 13.2392]]}, "relaxed": {"symbols": ["I", "Pb", "F", "F", "Pb", "I"], "cell": [[4.173174, 0.0, 0.0], [0.0, 4.173174, 0.0], [0.0, 0.0, 20.123695]], "positions": [[0.0, 2.086587, 7.0], [2.086587, 0.0, 8.608933], [0.0, 0.0, 10.061847], [2.086587, 2.086587, 10.061847], [0.0, 2.086587, 11.514761], [2.086587, 0.0, 13.123695]]}}, "second": {"name": "SnS", "formula": "SnS", "structure_type": "puckered, like black phosphorus", "edges_against_the_facing_vacuum_eV": {"r2SCAN": {"valence": -4.925, "conduction": -3.03}, "HSE06": {"valence": -5.128, "conduction": -2.912}, "HSE06_with_spin_orbit_shift": {"valence": -5.123, "conduction": -2.997}}, "edges_in_this_cell's_zone": ["0.56 Å⁻¹ from Γ", "0.66 Å⁻¹ from Γ"], "gap_eV": 2.126, "least_direct_gap_eV": 2.324, "vacuum_rise_from_far_to_facing_side_eV": -0.0, "before_relaxing": {"symbols": ["Sn", "S", "Sn", "S"], "cell": [[4.026, 0.0, 0.0], [0.0, 4.4408, 0.0], [0.0, 0.0, 16.5864]], "positions": [[0.0, 0.177632, 9.5864], [2.013, 2.042768, 9.5864], [2.013, 2.398032, 7.0], [0.0, -0.177632, 7.0]]}, "relaxed": {"symbols": ["Sn", "S", "Sn", "S"], "cell": [[3.966142, 0.0, 0.0], [0.0, 4.347258, 0.0], [0.0, 0.0, 16.953471]], "positions": [[0.0, 0.215361, 9.953471], [1.983071, 1.958268, 9.53263], [1.983071, 2.38899, 7.0], [0.0, 4.131897, 7.420841]]}}, "alignment": "type II, with electrons in PbFI and holes in SnS, 0.85 eV apart", "barriers_from_first_into_second_eV": {"electron": 1.271, "hole": -1.837}, "stack": {"principal_strains": [[0.0074, -0.0121], [0.0125, -0.0072]], "spacing_A": 3.506, "rigid_binding_meV_per_A2": 13.28, "rise_of_second_sheet_by_the_dipole_eV": 0.109, "before_relaxing": {"symbols": ["I", "Pb", "F", "F", "Pb", "I", "I", "Pb", "F", "F", "Pb", "I", "I", "Pb", "F", "F", "Pb", "I", "I", "Pb", "F", "F", "Pb", "I", "I", "Pb", "F", "F", "Pb", "I", "I", "Pb", "F", "F", "Pb", "I", "I", "Pb", "F", "F", "Pb", "I", "I", "Pb", "F", "F", "Pb", "I", "I", "Pb", "F", "F", "Pb", "I", "Sn", "S", "Sn", "S", "Sn", "S", "Sn", "S", "Sn", "S", "Sn", "S", "Sn", "S", "Sn", "S", "Sn", "S", "Sn", "S", "Sn", "S", "Sn", "S", "Sn", "S", "Sn", "S", "Sn", "S", "Sn", "S", "Sn", "S", "Sn", "S"], "cell": [[12.59384, 0.0, 0.0], [4.325214, 12.386015, 0.0], [0.0, 0.0, 27.091166]], "positions": [[12.657474, 6.193007, 7.0], [10.579711, 8.257343, 8.608933], [12.678685, 8.257343, 10.061847], [10.5585, 6.193007, 10.061847], [12.657474, 6.193007, 11.514761], [10.579711, 8.257343, 13.123695], [12.615051, 2.064336, 7.0], [10.537289, 4.128672, 8.608933], [12.636263, 4.128672, 10.061847], [10.516078, 2.064336, 10.061847], [12.615051, 2.064336, 11.514761], [10.537289, 4.128672, 13.123695], [8.459527, 6.193007, 7.0], [6.381765, 8.257343, 8.608933], [8.480738, 8.257343, 10.061847], [6.360554, 6.193007, 10.061847], [8.459527, 6.193007, 11.514761], [6.381765, 8.257343, 13.123695], [8.417105, 2.064336, 7.0], [6.339342, 4.128672, 8.608933], [8.438316, 4.128672, 10.061847], [6.318131, 2.064336, 10.061847], [8.417105, 2.064336, 11.514761], [6.339342, 4.128672, 13.123695], [12.699896, 10.321679, 7.0], [6.29692, 0.0, 8.608933], [8.395894, 0.0, 10.061847], [10.600923, 10.321679, 10.061847], [12.699896, 10.321679, 11.514761], [6.29692, 0.0, 13.123695], [4.26158, 6.193007, 7.0], [14.777658, 8.257343, 8.608933], [4.282791, 8.257343, 10.061847], [2.162607, 6.193007, 10.061847], [4.26158, 6.193007, 11.514761], [14.777658, 8.257343, 13.123695], [4.219158, 2.064336, 7.0], [2.141396, 4.128672, 8.608933], [4.240369, 4.128672, 10.061847], [2.120185, 2.064336, 10.061847], [4.219158, 2.064336, 11.514761], [2.141396, 4.128672, 13.123695], [8.501949, 10.321679, 7.0], [2.098973, 0.0, 8.608933], [4.197947, 0.0, 10.061847], [6.402976, 10.321679, 10.061847], [8.501949, 10.321679, 11.514761], [2.098973, 0.0, 13.123695], [4.304003, 10.321679, 7.0], [10.494867, 0.0, 8.608933], [0.0, 0.0, 10.061847], [14.798869, 10.321679, 10.061847], [4.304003, 10.321679, 11.514761], [10.494867, 0.0, 13.123695], [0.381423, 0.374532, 17.137695], [2.81813, 1.341692, 17.558536], [2.960976, 1.750756, 20.091166], [1.680315, 4.094139, 19.670325], [1.823161, 4.503204, 17.137695], [4.259868, 5.470363, 17.558536], [4.402714, 5.879428, 20.091166], [3.122053, 8.222811, 19.670325], [3.264899, 8.631876, 17.137695], [5.701605, 9.599035, 17.558536], [5.844451, 10.0081, 20.091166], [4.563791, 12.351483, 19.670325], [5.540528, 3.12698, 17.137695], [7.977235, 4.094139, 17.558536], [8.120081, 4.503204, 20.091166], [6.83942, 6.846587, 19.670325], [6.982266, 7.255652, 17.137695], [9.418973, 8.222811, 17.558536], [9.561819, 8.631876, 20.091166], [8.281158, 10.975259, 19.670325], [8.424004, 11.384323, 17.137695], [10.860711, 12.351483, 17.558536], [6.678343, 0.374532, 20.091166], [5.397682, 2.717915, 19.670325], [9.257896, 1.750756, 17.137695], [11.694602, 2.717915, 17.558536], [11.837448, 3.12698, 20.091166], [10.556788, 5.470363, 19.670325], [10.699634, 5.879428, 17.137695], [13.13634, 6.846587, 17.558536], [13.279186, 7.255652, 20.091166], [11.998526, 9.599035, 19.670325], [12.141372, 10.0081, 17.137695], [14.578078, 10.975259, 17.558536], [14.720924, 11.384323, 20.091166], [9.11505, 1.341692, 19.670325]]}, "relaxed": {"symbols": ["I", "Pb", "F", "F", "Pb", "I", "I", "Pb", "F", "F", "Pb", "I", "I", "Pb", "F", "F", "Pb", "I", "I", "Pb", "F", "F", "Pb", "I", "I", "Pb", "F", "F", "Pb", "I", "I", "Pb", "F", "F", "Pb", "I", "I", "Pb", "F", "F", "Pb", "I", "I", "Pb", "F", "F", "Pb", "I", "I", "Pb", "F", "F", "Pb", "I", "Sn", "S", "Sn", "S", "Sn", "S", "Sn", "S", "Sn", "S", "Sn", "S", "Sn", "S", "Sn", "S", "Sn", "S", "Sn", "S", "Sn", "S", "Sn", "S", "Sn", "S", "Sn", "S", "Sn", "S", "Sn", "S", "Sn", "S", "Sn", "S"], "cell": [[12.59384, 0.0, 0.0], [4.325214, 12.386015, 0.0], [0.0, 0.0, 26.687054]], "positions": [[12.63233, 6.206399, 7.06352], [10.55119, 8.278896, 8.665774], [12.638348, 8.273645, 10.116233], [10.52811, 6.207926, 10.124539], [12.61759, 6.215392, 11.561351], [10.540271, 8.249354, 13.220836], [12.595039, 2.079334, 7.060664], [10.510718, 4.138807, 8.667388], [12.605187, 4.133643, 10.10779], [10.487448, 2.067464, 10.128223], [12.584956, 2.070106, 11.562952], [10.517639, 4.102846, 13.190254], [8.437772, 6.212097, 7.056373], [6.366919, 8.283818, 8.670461], [8.460798, 8.284332, 10.122235], [6.347899, 6.219575, 10.124967], [8.444668, 6.211928, 11.580199], [6.334749, 8.314795, 13.169103], [8.395951, 2.079183, 7.050632], [6.327473, 4.147076, 8.671466], [8.422337, 4.141244, 10.125252], [6.311006, 2.080148, 10.131368], [8.404972, 2.07275, 11.592118], [6.339136, 4.192173, 13.182213], [12.672688, 10.337123, 7.049985], [6.281608, 0.017051, 8.668559], [8.37394, 0.013415, 10.123533], [10.576457, 10.340006, 10.134956], [12.66618, 10.34001, 11.587918], [6.284397, 0.030833, 13.233434], [4.2407, 6.211662, 7.067751], [14.748429, 8.275629, 8.668658], [4.257409, 8.282571, 10.103278], [2.132922, 6.214293, 10.118928], [4.246081, 6.216813, 11.55293], [14.711267, 8.259542, 13.145374], [4.204737, 2.083899, 7.061153], [2.120843, 4.141988, 8.676584], [4.236231, 4.150885, 10.10949], [2.11331, 2.071044, 10.123938], [4.21721, 2.072459, 11.569423], [2.143479, 4.142569, 13.10705], [8.48325, 10.342564, 7.050013], [2.08512, 0.017436, 8.666452], [4.189015, 0.015687, 10.118814], [6.393077, 10.349207, 10.129816], [8.488141, 10.344208, 11.590002], [2.094512, 0.030517, 13.172555], [4.281028, 10.338668, 7.058898], [10.464744, 0.010499, 8.663052], [-0.023006, 0.014279, 10.104297], [14.757854, 10.340383, 10.127445], [4.276131, 10.348249, 11.562756], [10.491545, -0.012939, 13.201135], [0.36944, 0.348863, 16.668558], [2.845721, 1.304632, 17.041368], [2.966684, 1.70099, 19.594643], [1.708806, 4.050058, 19.31367], [1.814922, 4.45914, 16.778758], [4.30337, 5.420619, 17.047588], [4.43021, 5.841621, 19.59526], [3.186549, 8.188104, 19.262281], [3.317403, 8.589008, 16.727278], [5.783576, 9.567866, 17.060064], [5.881513, 10.001961, 19.591186], [4.605176, 12.318991, 19.205647], [5.536939, 3.070387, 16.692201], [8.004368, 4.06546, 17.046592], [8.139461, 4.473007, 19.590364], [6.894219, 6.807983, 19.25063], [7.019706, 7.209443, 16.714488], [9.471814, 8.21881, 17.074727], [9.596752, 8.64618, 19.601023], [8.339666, 10.962483, 19.176614], [8.447611, 11.3685, 16.637691], [10.90569, 12.323073, 17.084216], [6.697812, 0.349603, 19.617044], [5.43357, 2.669008, 19.233131], [9.249394, 1.753917, 16.632046], [11.718793, 2.690656, 17.035525], [11.821826, 3.098384, 19.589395], [10.598024, 5.441432, 19.217651], [10.726259, 5.897297, 16.690458], [13.198064, 6.844973, 17.048899], [13.299128, 7.261603, 19.589073], [12.053925, 9.583221, 19.164493], [12.175171, 10.016724, 16.632428], [14.64099, 10.934086, 17.046609], [14.731183, 11.37251, 19.58267], [9.15306, 1.299532, 19.163603]]}}, "run_times": ["HSE06 bands of a free sheet in our DFT code, on 12×12 k-points (6 atoms): 50 s on 16 vCPUs (AMD EPYC).", "HSE06 bands of a free sheet with spin–orbit coupling in our DFT code, on 12×12 k-points (6 atoms): 5,433 s on 16 vCPUs (Intel Xeon).", "r²SCAN bands of a free sheet with spin–orbit coupling in our DFT code, on 24×24 k-points (6 atoms): 59 s on 16 vCPUs (Intel Xeon).", "relaxation in r²SCAN+rVV10, in our DFT code (90 atoms): 137 s on 16 vCPUs (AMD EPYC).", "single point in r²SCAN+rVV10, in our DFT code, 3 runs (36 to 90 atoms): 53 to 134 s each on 16 vCPUs (AMD EPYC, Intel Xeon)."]}